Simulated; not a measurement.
{"formula": "Sr2SnS5", "space_group": "P2_12_12", "property": "surface energy and band edges", "of": {"face": "(0 1 0)", "termination": "S, with SrS at 0.77 Å beneath it as cut"}, "method": {"name": "r²SCAN on a slab, with HSE06 for the band edges that are marked so", "program": "dft", "known_error": "In our tests on ten faces, ionisation energies were on average 0.4 eV off in HSE06 and 0.8 in r²SCAN, and up to 1.1 and 1.7 too low (MgO), and seven faces' affinities 0.3 and 0.4 eV off on average, and up to 0.9 and 1.2; the surface energy is untested."}, "notes": ["The slab is bare and stoichiometric. A learned potential (PET-OMat) chose its cut and starting positions, from which r²SCAN relaxed it, with its middle held. A reconstruction may have been missed.", "The values leave out spin–orbit coupling.", "The remaining notes are on the crystal's structure and ground state.", "The gap in r²SCAN is typically 20 to 30% too narrow, by our tests."], "values": {"surface_energy_J_per_m2": 0.61, "ionisation_energy_eV": 5.55, "electron_affinity_eV": 4.19, "ionisation_energy_hse06_eV": 5.96, "electron_affinity_hse06_eV": 4.0, "gap_at_face_eV": 1.36, "tensile_surface_stress_averaged_over_directions_N_per_m": 0.0, "outer_atoms_move_out_from_slab_middle_A": {"S": 0.01}}, "structure": {"cell": {"a": 11.767, "b": 15.806, "c": 4.102}, "sites": [["Sr", "4c", 0.1228, 0.1785, 0.4896], ["Sr", "4c", 0.2479, 0.9291, 0.4761], ["Sn", "4c", 0.0631, 0.631, 0.9465], ["S", "2a", 0, 0, 0.2641], ["S", "2b", 0, 0.5, 0.6031], ["S", "4c", 0.0511, 0.8965, 0.9868], ["S", "4c", 0.1135, 0.7269, 0.494], ["S", "4c", 0.1346, 0.3219, 0.0161], ["S", "4c", 0.2498, 0.0689, 0.9694]], "relaxed_in": "r²SCAN", "starting_structure": "a calculated one from the Materials Project", "slab": {"atoms": 64, "thickness_A": 31.6, "surface_cell": {"a": 4.1, "b": 11.77, "gamma": 90.0}}}, "ground_state": {"method": "r²SCAN", "program": "dft", "energy_above_hull_meV_per_atom": 10, "magnetic_order": "none"}, "notes_on_the_results": {"notes": ["The cut breaks 12.4 Sr–S (2.99 to 3.16 Å) bonds per nm², besides 4.1 Sr–S (3.57 Å) contacts, for the two new faces together.", "The remaining notes are on the crystal's structure and ground state.", "The crystal lies 10 meV per atom above another structure of this formula, one built by analogy with a form of Sr₂SnSe₅, in space group P2_12_12 too but with its atoms arranged differently."]}, "run_times": {"this_property": ["The learned potential PET-OMat, first guess at the structure, which DFT may not use (32 atoms): 11 s on 4 vCPUs (AMD EPYC).", "The learned potential PET-OMat, screening and relaxations of candidate slabs, 3 runs (at most 128 atoms): from 42 s (1 face) to 11 min (14 faces) on 16 vCPUs (AMD EPYC), summing to 13 min.", "r²SCAN relaxation in a fixed cell, 8 runs (cell with vacuum): from 36 s (32 atoms, 8 k-points, 6 steps) to 6.5 min (192 atoms, 2 k-points, 9 steps) on 16 vCPUs (Intel Xeon), summing to 28 min.", "r²SCAN single point, 16 runs: from 13 s (32 atoms, 8 k-points, cell with vacuum) to 10 min (192 atoms, 6 k-points, cell with vacuum) on 16 vCPUs, summing to 43 min.", "r²SCAN single point, 3 runs (32 atoms): from 44 s (20 k-points) to 69 s (30 k-points) on 4 vCPUs (Intel Xeon), summing to 3.0 min.", "r²SCAN single point with band energies, 4 runs (cell with vacuum): from 1.9 min (64 atoms, 10 k-points, bands at 21 k-points) to 23 min (192 atoms, 6 k-points, bands at 9 k-points) on 16 vCPUs (Intel Xeon), summing to 47 min.", "r²SCAN single point with band energies, 2 runs (32 atoms, bands at 1 k-point): 42 s (12 k-points) and 60 s (24 k-points) on 4 vCPUs (Intel Xeon).", "HSE06 single point with band energies (32 atoms, 12 k-points, bands at 2 k-points): 58 s on 32 vCPUs (Intel Xeon).", "HSE06 single point, 4 runs (cell with vacuum): from 87 s (32 atoms, 6 k-points) to 7.7 min (128 atoms, 2 k-points) on 16 vCPUs (Intel Xeon), summing to 19 min.", "Together these used 41 vCPU-hours.", "These runs were for 5 cuts of its faces together."]}}